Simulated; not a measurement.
{"formula": "Mg2VO4", "space_group": "I4_1/amd", "property": "band gap and magnetic moments under pressure", "method": {"name": "r²SCAN+U (U = 1 eV on V), from cells of slightly less and more volume with the shape and atoms relaxed, at 0 K", "program": "dft", "known_error": "In our tests of r²SCAN on nine mostly stiff crystals without moments, the gap's dE/d ln V was on average 1.0 eV from the measured one and its dE/dP 7 meV per GPa, though a soft crystal's error per GPa can be many times that, and those tests say nothing of a magnet's slopes."}, "notes": ["The remaining notes are on the crystal's structure and ground state.", "A real form can lie above another if it is made at high pressure or temperature. DFT can also misrank two forms, as r²SCAN puts rutile above anatase, and hcp Co above bcc.", "r²SCAN+U can choose the wrong magnetic order, or give one to a crystal that really has none.", "A U can give moments to a compound with one d electron that really has none, as it does the metal SrVO₃, and VO₂, whose ions really pair."], "caution": "Some of these results are doubtful; see the notes after them.", "values": {"gap_slope_with_pressure_meV_per_GPa": 0.8, "gap_slope_with_log_volume_eV": -0.14, "least_direct_gap_slope_with_log_volume_eV": -0.21, "log_moment_slope_with_log_volume": 0.23, "hydrostatic_bulk_modulus_GPa": 169}, "structure": {"origin_choice": 2, "cell": {"a": 5.84, "c": 8.467}, "sites": [["Mg", "8c", 0, 0, 0], ["V", "4b", 0, 0.25, 0.375], ["O", "16h", 0, 0.0018, 0.2454]], "relaxed_in": "r²SCAN+U (U = 1 eV on V)", "starting_structure": "a calculated one from the Materials Project"}, "ground_state": {"method": "r²SCAN+U", "program": "dft", "energy_above_hull_meV_per_atom": 43, "band_gap_eV": 0.7, "magnetic_order": "ferromagnetic", "kind_of_order_is_decided_in_this_method": false}, "notes_on_the_results": {"notes": ["With 2% less and more volume (steps of 0.02 in ln V), and the shape and atoms relaxed, in the same magnetic order, the pressure changes by +3.53 and −3.24 GPa, which is a bulk modulus of 169 GPa. Each 1% of volume changes a by 0.35% and c by 0.30%.", "The r²SCAN+U gap changes by +3 meV when squeezed and by −3 meV when stretched, so dE/d ln V is −0.14 eV and dE/dP is 0.8 meV per GPa.", "The least direct gap changes by +4 meV when squeezed and by −4 meV when stretched, so its dE/d ln V is −0.21 eV and its dE/dP is 1.2 meV per GPa.", "The integral of the spin density's size, which is 0.17 μB per atom, changes by −0.45% when squeezed and by +0.46% when stretched, so d ln m/d ln V is 0.23. The net moment doesn't change.", "A slope of under 1 eV in the volume is within the method's error, so even its sign is unsure.", "The remaining notes are on the crystal's structure and ground state.", "Another structure of this formula, one built by analogy in space group Imma, lies 29 meV per atom below the crystal.", "The magnetic order is undecided, since the lowest states are too close to rank with confidence.", "The gap depends on the order: in r²SCAN+U and on the same k-points, another state, with opposed spins and no net moment, has a gap that is 0.11 eV wider."]}, "run_times": {"this_property": ["r²SCAN+U relaxation in a fixed cell, 5 runs (14 atoms, 7×7×7 k-mesh, spin-polarised): from 16 s (1 step) to 61 s (4 steps) on 16 vCPUs, summing to 2.7 min.", "r²SCAN+U single point with band energies, 3 runs (14 atoms, 7×7×7 k-mesh, bands at 42 k-points, spin-polarised): 13 to 29 s each on 16 vCPUs, summing to 62 s.", "Together these used 60 vCPU-minutes."]}}